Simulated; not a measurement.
{"formula": "La3Y2Mg3", "space_group": "Immm", "property": "surface energy and work function", "of": {"face": "(0 1 1)", "terminations": ["Mg, with La at 0.70 Å and Y at 1.47 Å beneath it as cut", "La, with Y at 0.77 Å beneath it as cut"]}, "method": {"name": "r²SCAN on a slab", "program": "dft", "known_error": "In our r²SCAN tests on four faces of Fe and Ni, work functions were 0.25 to 1.0 eV too low, and Fe's mean surface energy matched measurement; other magnets' are untested."}, "notes": ["The slab was started in the crystal's magnetic order, and no other was tried at the face.", "The surface stress is rough: in our test on one face of a metal, it went from 0.8 to 1.9 N/m with the mesh and the thickness.", "The cut breaks 17.4 La–Mg (3.45 to 3.49 Å), 4.4 La–La (4.08 Å), 4.4 La–Y (3.82 Å) and 4.4 Y–Y (3.52 Å) bonds per nm², for the two new faces together.", "The slab's two sides differ, so its energy and stress are their means, and any pair of numbers is in the order of the terminations.", "The slab is bare and stoichiometric. A learned potential (PET-OMat) chose its cut and starting positions, from which r²SCAN relaxed it, with its middle held. A reconstruction may have been missed, and no other thickness was tried."], "caution": "The crystal's structure or ground state is in some doubt; see the notes after the results.", "values": {"mean_surface_energy_J_per_m2": 0.9, "work_function_eV": [3.17, 2.97], "mean_tensile_surface_stress_averaged_over_directions_N_per_m": 0.6, "outer_atoms_move_out_from_slab_middle_A": [{"Mg": -0.16}, {"La": -0.28}]}, "structure": {"cell": {"a": 3.858, "b": 5.723, "c": 23.122}, "sites": [["La", "2a", 0, 0, 0], ["La", "4j", 0.5, 0, 0.3744], ["Y", "4i", 0, 0, 0.2352], ["Mg", "2c", 0.5, 0.5, 0], ["Mg", "4j", 0.5, 0, 0.1217]], "relaxed_in": "r²SCAN", "starting_structure": "a calculated one from the Alexandria database", "slab": {"atoms": 16, "thickness_A": 11.1, "surface_cell": {"a": 3.86, "b": 12.06, "gamma": 80.8}}}, "ground_state": {"method": "r²SCAN", "program": "dft", "energy_above_hull_meV_per_atom": 24, "magnetic_order": "ferromagnetic", "kind_of_order_is_decided_in_this_method": false}, "notes_on_the_results": {"notes": ["Another cut of this face gives 0.89 J/m².", "The remaining notes are on the crystal's structure and ground state.", "The magnetic order is undecided, since the lowest states are too close to rank with confidence. DFT often gives a metal weak moments that the real one lacks, so this one's may not be real."]}, "run_times": {"this_property": ["The learned potential PET-OMat, first guess at the structure, which DFT may not use (8 atoms): 10 s on 4 vCPUs (AMD EPYC).", "The learned potential PET-OMat, screening and relaxations of candidate slabs, 3 runs (at most 96 atoms): from 31 s (1 face) to 2.1 min (14 faces) on 16 vCPUs (Intel Xeon), summing to 3.2 min.", "r²SCAN relaxation in a fixed cell, 6 runs (spin-polarised, cell with vacuum): from 48 s (8 atoms, 70 k-points, 4 steps) to 56 min (48 atoms, 20 k-points, 7 steps) on 16 vCPUs (Intel Xeon), summing to 1.9 h.", "r²SCAN single point, 11 runs (spin-polarised): from 1.8 min (8 atoms, 140 k-points, cell with vacuum) to 37 min (48 atoms, 28 k-points, cell with vacuum) on 16 vCPUs (Intel Xeon), summing to 2.1 h.", "Together these used 65 vCPU-hours.", "These runs were for 6 cuts of its faces together."]}}